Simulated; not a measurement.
{"formula": "Mn5B6", "space_group": "Cmmm", "property": "surface energy and work function", "of": {"face": "(0 0 1)", "terminations": ["Mn2B4, with Mn3B2 at 1.50 Å beneath it as cut", "Mn3B2, with Mn2B4 at 1.49 Å beneath it as cut"]}, "method": {"name": "r²SCAN on a slab", "program": "dft", "known_error": "In our r²SCAN tests on four faces of Fe and Ni, work functions were 0.25 to 1.0 eV too low, and Fe's mean surface energy matched measurement; other magnets' are untested."}, "notes": ["The slab was started in the crystal's magnetic order, and no other was tried at the face.", "The surface stress is rough: in our test on one face of a metal, it went from 0.8 to 1.9 N/m with the mesh and the thickness.", "The moments are sizes, for each element's outermost atoms, however deep those lie. Each is within a sphere whose radius is about 0.4 of its atom's shortest bond, so a change in that bond at the face changes the value by that alone.", "The cut breaks 59.5 Mn–B (2.15 to 2.36 Å) and 29.8 Mn–Mn (2.65 to 2.99 Å) bonds per nm², for the two new faces together.", "The slab's two sides differ, so its energy and stress are their means, and any pair of numbers is in the order of the terminations.", "The slab is bare and stoichiometric. A learned potential (PET-OMat) chose its cut and starting positions, from which r²SCAN relaxed it, with its middle held. A reconstruction may have been missed, and no other thickness was tried.", "The remaining notes are on the crystal's structure and ground state.", "r²SCAN can give a metal moments that are too large, or that the real one lacks, and can choose the wrong order."], "structure": {"cell": {"a": 2.944, "b": 20.538, "c": 2.99}, "sites": [["Mn", "2a", 0, 0, 0], ["Mn", "4i", 0, 0.3827, 0], ["Mn", "4j", 0, 0.1957, 0.5], ["B", "4i", 0, 0.2751, 0], ["B", "4j", 0, 0.0889, 0.5], ["B", "4j", 0, 0.4582, 0.5]], "relaxed_in": "r²SCAN", "starting_structure": "a calculated one, made by putting other elements into a structure from the Materials Project or the Crystallography Open Database and relaxing it with the learned potential PET-OMat", "slab": {"atoms": 44, "thickness_A": 12.0, "surface_cell": {"a": 2.94, "b": 10.37, "gamma": 98.2}}}, "values": {"mean_surface_energy_J_per_m2": 3.08, "work_function_eV": [4.61, 4.19], "mean_tensile_surface_stress_averaged_over_directions_N_per_m": 0.1, "outer_atoms_move_out_from_slab_middle_A": [{"Mn": 0.02, "B": {"least": -0.16, "greatest": 0.06}}, {"Mn": {"least": -0.1, "greatest": 0.08}, "B": -0.12}], "moment_within_spheres_of_topmost_atoms_μB": [{"Mn": 3.35}, {"Mn": {"least": 3.06, "greatest": 3.49}}], "their_moment_within_spheres_in_the_crystal_μB": [{"Mn": 2.3}, {"Mn": 2.32}]}, "ground_state": {"method": "r²SCAN", "program": "dft", "energy_above_hull_meV_per_atom": 17, "magnetic_order": "ferromagnetic"}, "run_times": {"this_property": ["The learned potential PET-OMat, first guess at the structure, which DFT may not use (11 atoms): 14 s on 4 vCPUs (AMD EPYC).", "The learned potential PET-OMat, screening and relaxations of candidate slabs, 4 runs: from 45 s (at most 96 atoms, 1 face) to 2.5 min (at most 96 atoms, 14 faces) on 16 vCPUs, summing to 5.1 min.", "r²SCAN relaxation in a fixed cell (66 atoms, 36 k-points, spin-polarised, cell with vacuum, 6 steps): 1.9 min on 16 vCPUs (AMD EPYC).", "r²SCAN single point (66 atoms, 78 k-points, spin-polarised, cell with vacuum): 8 s on one H100 GPU.", "r²SCAN single point (11 atoms, 2,574 k-points, spin-polarised): 82 s on 16 vCPUs (Intel Xeon).", "r²SCAN relaxation in a fixed cell, 2 runs (spin-polarised, cell with vacuum): 29 s (22 atoms, 169 k-points, 5 steps) and 3.5 min (44 atoms, 52 k-points, 6 steps) on 16 vCPUs.", "r²SCAN single point, 3 runs (spin-polarised): from 61 s (11 atoms, 2,508 k-points) to 4.2 min (44 atoms, 114 k-points, cell with vacuum) on 16 vCPUs (Intel Xeon), summing to 6.3 min.", "r²SCAN single point (11 atoms, 2,527 k-points, spin-polarised): 2.4 min on 4 vCPUs (Intel Xeon).", "Together these used 5.2 vCPU-hours and 8 s of an H100.", "These runs were for 3 cuts of its faces together."]}}